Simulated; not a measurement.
{"formula": "MnTi4(PO4)6", "space_group": "R-3", "property": "refractive index and optical absorption", "method": {"name": "r²SCAN+U by independent particles, moved to HSE06's gap, without excitons, local fields, phonons or spin–orbit coupling", "program": "dft", "known_error": "We have no test on magnets, and in our tests on 54 other crystals with direct gaps over 1.2 eV, it missed the refractive index measured below the gap by 3% on average."}, "notes": ["In a magnet one shift for all transitions is crude, and those within an ion's own shell, which colour many such crystals, are missing.", "The onsets share the error of HSE06's gap. In our tests on 44 magnetic insulators of 3d metals, HSE06 missed the measured gap, mostly an edge of absorption, by 0.7 eV on average, and was usually too wide.", "Coordinates of k are in the reciprocal axes of the conventional cell.", "The remaining notes are on the crystal's structure and ground state.", "In our tests on oxides of divalent Mn or Ni, the gap in r²SCAN with a U was mostly too narrow, by up to 1.8 eV.", "r²SCAN+U can choose the wrong magnetic order, or give one to a crystal that really has none."], "caution": "The crystal's structure or ground state is in some doubt; see the notes after the results.", "structure": {"cell": {"a": 8.574, "c": 21.021}, "sites": [["Mn", "3a", 0, 0, 0], ["Ti", "6c", 0, 0, 0.1468], ["Ti", "6c", 0, 0, 0.3658], ["P", "18f", 0.0063, 0.2906, 0.7469], ["O", "18f", 0.0078, 0.1905, 0.8077], ["O", "18f", 0.0217, 0.1963, 0.6884], ["O", "18f", 0.0202, 0.8373, 0.9202], ["O", "18f", 0.0322, 0.2, 0.4158]], "relaxed_in": "r²SCAN+U (U = 1.7 eV on Mn and 1.4 eV on Ti)", "starting_structure": "a calculated one from the Materials Project"}, "values": {"refractive_index_at_long_wavelengths": 1.82, "electronic_permittivity": 3.33, "refractive_index_at_589_nm": 1.87, "refractive_index_at_589_nm_by_polarisation": {"across c": 1.88, "along c": 1.87}, "birefringence_at_long_wavelengths": 0.005, "birefringence_at_589_nm": 0.008, "abbe_number": 23, "onset_of_direct_absorption_at_1_per_μm_eV": 4.28, "onset_above_band_gap_eV": 0.17, "onset_of_direct_absorption_at_10_per_μm_eV": 4.52, "direct_absorption_at_589_nm_per_μm": 0, "efficiency_of_an_ideal_solar_cell_0.5_μm_thick_by_direct_absorption_percent": 0.0}, "ground_state": {"method": "r²SCAN+U", "program": "dft", "energy_above_hull_meV_per_atom": 0, "magnetic_order": "ferromagnetic", "kind_of_order_is_decided_in_this_method": false}, "notes_on_the_results": {"notes": ["Every transition is moved up by 1.10 eV, which makes the least direct gap 4.15 eV, as in HSE06. The band gap in HSE06 is 4.11 eV, and without a phonon or the flip of a spin nothing is absorbed between the two.", "The transition across r²SCAN+U's least direct gap, at a point near k = (0.27, −0.07, 0.13), is forbidden or nearly so: its Kane energy 2|p|²/m is under 0.01 eV. The first transition at that point whose mean Kane energy is 1 eV or more lies 1.11 eV higher.", "The polarisations' onsets lie close together: their spread, from where one reaches 1 per μm to where all do, is 0.03 eV.", "Up to 11 eV, the mean ε₂, smoothed, has peaks of 4.7 at 5.5 eV, 2.0 at 8.9 eV and 1.8 at 10.0 eV.", "The remaining notes are on the crystal's structure and ground state.", "The magnetic order is undecided, since the lowest states are too close to rank with confidence. The spins lie 8.6 Å or more apart and hardly couple, so they would be paramagnetic at all but the lowest temperatures.", "The gap depends on the order: in r²SCAN+U and on the same k-points, another state, with opposed spins and no net moment, has a gap that is 0.08 eV wider."]}, "run_times": {"this_property": ["HSE06 single point with band energies (35 atoms, 16 k-points, bands at 3 k-points, spin-polarised): 77 s on 16 vCPUs (AMD EPYC).", "r²SCAN+U single point with independent-particle optics, 2 runs (35 atoms, 98 k-points, spin-polarised): 43 s (1 k-point for the optics, 78 empty bands) and 13 min (124 empty bands) on 16 vCPUs (AMD EPYC).", "Together these used 4.1 vCPU-hours."]}}